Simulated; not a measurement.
{"compound": "Os(C5H5)2", "formula": "C10H10Os", "g_per_mol": 320.4, "ligands_with_charges_guessed_from_their_bond_lengths": {"C5H5": "c1cc[cH-]c1, bound by 5 C in the start"}, "crystal": "This packing is hypothetical. The start is the measured structure of Ru(C5H5)2 (at 100 K, Borissova et al., 2008, doi:10.1039/b716776h; COD 7201823), with its Ru replaced by Os. A real crystal of the compound, if there is one, may pack or join in another way, which would probably make it less volatile. As it's used here, it's in Pnma and is made of molecules, with 4 C10H10Os in a primitive cell.", "method": "Plane-wave PAW DFT in VASP 6.6.1, at 520 eV, without spin–orbit coupling. rev-vdW-DF2 relaxed the crystal, with its cell and in its starting symmetry unless a mode at Γ proved clearly unstable, and the free molecule. r²SCAN-D4, r²SCAN+rVV10 and, in all but the dearest crystals, PBE0-D4 are single points on those structures. The compound is taken to stay this crystal and to evaporate whole: melting, other crystal forms, the loss of a ligand and decomposition weren't calculated, so a value doesn't show that it can be sublimed. Each molecule is in a cube that keeps it over 9 Å from its images, with a dipole correction. The crystal's k-mesh is 3×2×2 for its energies, in a primitive cell of 6.9×8.7×12.8 Å. PBE0's exact exchange is cut off at 7 Å in both phases. No larger or smaller molecule was tried in the vapour. Every method shares rev-vdW-DF2's harmonic vibrations. The crystal has no thermal expansion or disorder, which overstates the entropy of sublimation and the pressure. The gas is ideal, with one conformer and any mirror image. Above its melting point the real pressure is the liquid's, which is lower. The vibrations come from finite differences, of 0.015 Å in the gas and 0.015 Å in the crystal, in a cell of 168 atoms at one k-point, with Phonopy and no dipole–dipole correction. Imaginary modes count as real, and none as under 8 cm⁻¹. By our own approximation, each group that can turn has a weak further spring, so that its entropy tends to a free rotor's and doesn't grow without limit.", "known_errors": ["In a check against measurements, rev-vdW-DF2 met our marks for enthalpies and temperatures, but missed our mark for changes between like compounds. They're mostly halides, carbonyls, cyclopentadienyls and β-diketonates, with no amide or alkoxide. Some vibrations, single points and gases' shapes were redone after its first scores.", "On 69 measured crystals the enthalpy's mean error was 13% in rev-vdW-DF2, 13% in r²SCAN-D4, 19% in r²SCAN+rVV10 and 11% in PBE0-D4, with biases of +8%, +3%, +17% and +3%. Part of that is the measurements', as two of one compound differ by 13% on average, in the 39 that have several. In rev-vdW-DF2 the change between 92 like pairs was off by 14 kJ/mol (81% of its mean size), with the right sign in 40 of the 53 changes of 10 kJ/mol or more.", "On 29, the kelvins at which a measured pressure is reached were off by 8%, 12%, 8% and 12%, in that order of methods, and the pressures by a mean 1.0, 1.6, 1.0 and 1.7 powers of ten. For the 16 metal-organics, hypothetical packings included, log10 of the calculated pressure over the measured one averaged +1.2, +1.9, +0.1 and +2.4, and 9 M(acac)3's entropies of sublimation were 12 to 20% too high, which r²SCAN+rVV10's high enthalpies offset.", "Hypothetical packings were off by 24% in 25 enthalpies and 15% in 6 temperatures, in rev-vdW-DF2. The worst temperature, ZrBr4's, was off by -44%.", "A second DFT program, our DFT code, repeated 44 early crystals' static energies on the same structures. It differed by a mean 1.5% in r²SCAN+rVV10, but was always lower in rev-vdW-DF2: by 4 to 7% for compounds with carbon, and by up to 18% for halides.", "In small crystals, 680 eV (six tested) or finer grids (five) moved the static energies by 0.6% at most. Another 3 Å on the least vacuum and the mesh's least repeat (eleven) moved them by up to 0.3%, or 2% in SbI3. A larger cell for the vibrations moved six crystals' entropies by up to 1.6%, and their lowest optical modes by up to 7%, but in 39 whose first cell had forces of over 0.04 eV/Å it moved the entropy by up to 6%, and in 17 of those a low mode by 10 to 58%. ", "For a random 30 early molecules of over 35 atoms, a longer search of the gas's shapes, from another seed, gained at most 0.6 kJ/mol (0.3% of the static energy). "], "spin": {"net_unpaired_electrons": "0", "about": "No other spin of the crystal's own molecule was calculated."}, "sublimation": [{"change": "Os(C5H5)2, crystal → Os(C5H5)2, gas", "static_energy_kJ_per_mol": {"rev-vdW-DF2": 94.3, "r²SCAN-D4": 88.1, "r²SCAN+rVV10": 100.7, "PBE0-D4": 88.4, "range": "12.6 kJ/mol, 14% of their mean size"}, "enthalpy_at_298_K_kJ_per_mol": {"rev-vdW-DF2": 88.0, "r²SCAN-D4": 81.8, "r²SCAN+rVV10": 94.4, "PBE0-D4": 82.1, "range": "12.6 kJ/mol, 15% of their mean size"}, "entropy_at_298_K_and_1_bar_J_per_mol_K": 182, "zero_point_change_kJ_per_mol": -4.2}], "vapour_pressure_over_the_crystal": {"°C": [25, 50, 100, 150], "log10_Pa": {"r²SCAN-D4": [0.2, 1.3, 3.1, 4.4], "r²SCAN+rVV10": [-2.0, -0.7, 1.3, 2.8], "PBE0-D4": [0.1, 1.3, 3.0, 4.3]}, "K_at_which_it_is_133_Pa_(1_Torr)": {"rev-vdW-DF2": 371, "r²SCAN-D4": 345, "r²SCAN+rVV10": 398, "PBE0-D4": 346, "range": "53 K, 15% of their mean size"}}, "parts_of_the_first_static_energy_kJ_per_mol": {"parting_the_rigid_molecules_in_rev-vdW-DF2": 94.9, "their_relaxing_in_the_gas_in_rev-vdW-DF2": -0.6, "the_D4_term_of_r²SCAN-D4": 51.2, "the_D4_term_of_PBE0-D4": 89.5}, "in_rev-vdW-DF2": {"mean_bonds_Å": {"relaxed_crystal": {"Os–C": 2.201}, "gas": {"Os–C": 2.196}}, "crystal": {"density_g_per_cm3": 2.744, "short_contacts_between_molecules_Å": {"C···H": 2.8, "H···H": 2.3, "C···C": 3.5, "Os···C": 4.05}, "lowest_optical_modes_at_Γ_cm-1": "22 30 49 53 55 57 58 60 64 64 65 69", "space_group": "Pnma", "hall_symbol": "-P 2ac 2n", "cell_Å_and_degrees": [6.948, 8.722, 12.801, 90.0, 90.0, 90.0], "fractional_sites": "Os 0.7630 0.2500 0.5044; C 0.0199 0.1675 0.4213; C 0.8506 0.1166 0.3664; C 0.7455 0.2500 0.3324; C 0.7559 0.1675 0.6667; C 0.5850 0.1162 0.6136; C 0.4793 0.2500 0.5808; H 0.1278 0.0922 0.4555; H 0.8110 0.9977 0.3522; H 0.6126 0.2500 0.2872; H 0.8661 0.0951 0.7014; H 0.5412 0.9975 0.6010; H 0.3417 0.2500 0.5403"}, "gas": {"Os(C5H5)2": {"search": "The learned potential OrbMol-v2 relaxed 16 shaken starts, with any groups turned, and no other isomer tried. DFT relaxed the shape that it has in the crystal's start, and the potential's lowest. The first ended lower, by 2.7 kJ/mol. One ring was then turned halfway to its next atom and it was relaxed again, which gained under 0.3 kJ/mol, if anything.", "ligand_atoms_at_bonding_distance": "Os has 10 C", "dipole_D": 0.0, "symmetry_within_0.3_Å": {"symmetry_number": 10}, "lowest_modes_cm-1": "38 142 142 352 357 400 400 423 423 576 576 578", "structure_Å": "Os 0.000 0.000 0.000; C 1.209 0.348 1.800; C 0.724 -1.007 1.812; C 0.071 1.228 1.819; C -0.714 -0.964 1.839; C -1.118 0.417 1.844; C 1.140 0.339 -1.846; C 0.655 -1.016 -1.833; C 0.002 1.219 -1.826; C -0.783 -0.973 -1.806; C -1.187 0.408 -1.802; H 2.253 0.653 1.793; H 1.337 -1.904 1.817; H 0.103 2.315 1.830; H -1.378 -1.824 1.869; H -2.141 0.784 1.877; H 2.183 0.644 -1.881; H 1.267 -1.914 -1.857; H 0.034 2.305 -1.844; H -1.448 -1.833 -1.806; H -2.210 0.774 -1.798"}}}, "run_times": ["r²SCAN single point on a molecule, to choose its spin, in VASP (21 atoms): 41 s on 16 vCPUs (AMD EPYC).", "rev-vdW-DF2 relaxation of a crystal and its cell in VASP (84 atoms): 527 s on 16 vCPUs (AMD EPYC).", "rev-vdW-DF2 force constants of a crystal by finite differences in VASP (168 atoms): 4,187 s on 16 vCPUs (AMD EPYC).", "phonons and free energies from the force constants, in Phonopy (84 atoms): 4 s on 4 vCPUs (Intel Xeon).", "single points on a crystal, up to r²SCAN+rVV10, in VASP (84 atoms): 215 s on 16 vCPUs (AMD EPYC).", "single points on a crystal, up to PBE0, in VASP (84 atoms): 2,729 s on 16 vCPUs (AMD EPYC).", "rev-vdW-DF2 single point on a molecule in its crystal's shape, in VASP (21 atoms): 80 s on 16 vCPUs (AMD EPYC).", "a search of a molecule's shapes, with the learned potential OrbMol-v2 (21 atoms): 45 s on 8 vCPUs (AMD EPYC).", "rev-vdW-DF2 relaxation of a molecule in VASP, 3 runs (21 atoms): 145 to 450 s each on 16 vCPUs (AMD EPYC, Intel Xeon).", "rev-vdW-DF2 force constants of a molecule by finite differences in VASP (21 atoms): 411 s on 16 vCPUs (AMD EPYC).", "single points on a molecule, up to r²SCAN+rVV10, in VASP (21 atoms): 139 s on 16 vCPUs (Intel Xeon).", "single points on a molecule, up to PBE0, in VASP (21 atoms): 77 s on 16 vCPUs (AMD EPYC)."]}